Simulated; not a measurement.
{"formula": "ZnIn3AsTe4", "space_group": "P1", "property": "band gap under pressure", "method": {"name": "r²SCAN+rVV10, from cells of slightly less and more volume with the shape and atoms relaxed, at 0 K", "program": "dft", "known_error": "In our tests of r²SCAN on nine mostly stiff crystals without moments, the gap's dE/d ln V was on average 1.0 eV from the measured one and its dE/dP 7 meV per GPa, though a soft crystal's error per GPa can be many times that."}, "notes": ["The slopes leave out spin–orbit coupling, which can change them.", "The remaining notes are on the crystal's structure and ground state.", "Without spin–orbit coupling, a narrow gap in r²SCAN+rVV10 of a compound of Sb, Te, Hg or Tl can be too wide as well as too narrow.", "With spin–orbit coupling a gap in r²SCAN+rVV10 is usually too narrow, so it needn't be nearer the real one than the gap without."], "values": {"gap_slope_with_pressure_meV_per_GPa": 49.9, "gap_slope_with_log_volume_eV": -1.75, "least_direct_gap_slope_with_log_volume_eV": -1.75, "hydrostatic_bulk_modulus_GPa": 35.0}, "structure": {"cell": {"a": 6.144, "b": 7.514, "c": 7.537, "alpha": 80.52, "beta": 65.92, "gamma": 65.89}, "sites": [["Zn", "1a", 0, 0, 0], ["In", "1a", 0.2187, 0.3897, 0.1859], ["In", "1a", 0.6089, 0.192, 0.6133], ["In", "1a", 0.7928, 0.5871, 0.8097], ["As", "1a", 0.6764, 0.2766, 0.9063], ["Te", "1a", 0.085, 0.062, 0.2972], ["Te", "1a", 0.2682, 0.5254, 0.493], ["Te", "1a", 0.4283, 0.8893, 0.685], ["Te", "1a", 0.8185, 0.7157, 0.127]], "relaxed_in": "r²SCAN+rVV10", "starting_structure": "a guess, made by putting other elements into another crystal's structure, and relaxing or resizing it with learned potentials"}, "ground_state": {"method": "r²SCAN+rVV10", "program": "dft", "energy_above_hull_meV_per_atom": 1, "band_gap_eV": 1.12, "band_gap_with_spin_orbit_eV": 0.89, "magnetic_order": "none"}, "notes_on_the_results": {"notes": ["With 2% less and more volume (steps of 0.02 in ln V), and the shape and atoms relaxed, the pressure changes by +0.74 and −0.66 GPa, which is a bulk modulus of 35.0 GPa. Each 1% of volume changes a by 0.35%, b by 0.31% and c by 0.35%, and the angles too.", "The r²SCAN+rVV10 gap changes by +35 meV when squeezed and by −35 meV when stretched, so dE/d ln V is −1.75 eV and dE/dP is 49.9 meV per GPa.", "The gap stays direct, so the least direct gap has nearly the same slope."]}, "run_times": {"this_property": ["r²SCAN+rVV10 relaxation in a fixed cell, 9 runs (9 atoms, 150 k-points): from 39 s (3 steps) to 69 s (5 steps) on 16 vCPUs (AMD EPYC), summing to 8.1 min.", "r²SCAN+rVV10 single point with band energies, 3 runs (9 atoms, 36 k-points, bands at 68 k-points): 10 to 14 s each on 16 vCPUs (AMD EPYC), summing to 38 s.", "Together these used 2.3 vCPU-hours."]}}